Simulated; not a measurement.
{"film": "amorphous In–Ga oxide (In:Ga = 3:1)", "defect": "one added H", "method": "Plane-wave PAW DFT in VASP 6.6.1, with the potentials In_d, Ga_d_GW, Zn, O and H, at 450 eV, in a periodic amorphous cell of about 72 metal atoms, made self-consistent at the one k-point (¼, ¼, ¼). Each run begins with a rough one in PBEsol, which in a charged cell gives a BRMIX warning, as it starts from neutral atoms. Every run is a single point at a structure that r²SCAN relaxed in our DFT code, in a cell that a learned potential had quenched. A defect's structure is a minimum from a search about one site. It needn't be the lowest there, nor its charge the stable one. The cell has one defect for about 100 O, and a uniform background cancels any charge. Its O are matched to the perfect film's by the least movement, which also names any vacant site, and a distance from the defect is from the nearest of that site and its H. The O K edge is the absorption of X-rays by one O's 1s electron, in the dipole approximation, as the mean of three polarisations. The cell is made self-consistent, without spin, with a whole 1s electron or half of one taken from that O and from the cell, in the meta-GGA r²SCAN or LAK. With that density held, the empty levels are found at four special k-points. A line's energy is its level, plus the cost in total energy of the whole hole in the same functional, plus one constant for each method, which puts crystalline ZnO's highest peak at 537.6 eV, the median of seven published spectra, which span 1.1 eV. Lines are Gaussians, 1 eV wide at half height, and there are no vibrations or excitations of a second electron. Everything is for 528 to 548 eV. The edge is where the cross-section first reaches 0.25 Mb, the mean energy is weighted by it, and a peak is a maximum that stands out by 3% of the highest. An initial-state shift is the depth of r²SCAN's 1s level with no hole, less the mean in the perfect cell. For that, the levels of the half of the atoms that lie furthest from the defect are aligned with the perfect cell's. The O is the hydroxyl's, or at a vacancy the one within 4 Å whose level the vacancy changes most, up or down. It's compared with the O at the same site of the perfect film. A film's spectrum would be the mean over all its O. The initial-state shifts aren't corrected for the charged defect's periodic images or background. In, Ga and Zn count as bonded to O within 2.65, 2.35 and 2.5 Å, and to H within 2.45, 2.2 and 2.25, and H to O within 1.3.", "film's_making": "The film is modelled by 8 cubic, periodic and stoichiometric cells of 180 atoms, with no surface and no hydrogen of their own. A learned potential cooled each from a melt, at 10 K/ps from 1,900 to 700 K, at no pressure. r²SCAN relaxed the cells to zero pressure, though a cube keeps a shear stress of about 1 GPa, and aged them: it put a vacancy (neutral, and +2) or a proton at each O, or a hydride beside each metal atom, relaxed, undid that and relaxed again, and kept any form that was over 0.04 eV lower with no O–O or metal–metal bond. A wider search can still find lower ones. A sputtered or ALD film isn't made so, and its structure may differ.", "known_errors": "At three sites in r²SCAN with a whole hole, a 3×3×3 mesh in place of the four k-points changed the cross-section by 1% on average, and moved the edge and peaks by at most 0.1 eV, though a faint peak can come or go. No larger cell was tried, and no second code has repeated a spectrum.", "lab_check": "Six measured peaks of crystalline β-Ga₂O₃, In₂O₃ and Mg(OH)₂ were compared with our nearest ones. On the scale that we had fixed beforehand, from the highest peaks of ZnO and MgO, r²SCAN's with a whole hole were 1.0 eV off on average, or 30% of the peaks' spacing, which misses our bar of 15%. That matched different peaks of MgO, so after seeing the spectra we set the scale here on ZnO alone. On it the miss is 0.5 eV (15%) with a whole hole in either functional, which is no fresh test. Half a hole does as well on the oxides, but gives no separate first peak in the hydroxide. The heights weren't checked, and we found no measured spectrum of a film like these or of a defect.", "series": "O K edges: added H atoms in amorphous In–Ga oxide (In:Ga = 3:1)", "cell": {"name": "cell 5, site 174", "atoms_with_no_defect": "In54 Ga18 O108", "side_Å": 13.21, "film's_density_g/cm³": 6.51}, "charge": "+1", "hydrogen_is": "a hydroxyl", "atoms_within_4_Å_of_the_defect_or_described_below,_by_their_numbers_in_this_cell,_xyz_in_Å": "H 180: 0.00 0.00 0.00; O 129: -0.61 -0.60 -0.47; Ga 61: -1.60 -1.61 0.86; O 105: 2.21 0.15 -1.03; In 27: 0.86 -1.14 -2.22; In 48: -1.80 0.79 -1.84; O 119: 0.21 1.55 2.23; O 115: -0.11 0.59 -2.95; O 99: -2.47 -0.26 1.76; O 176: 0.26 2.99 -0.55; O 103: -2.44 1.84 -0.16; O 174: -0.38 -2.77 1.52; In 13: -1.06 3.04 1.10; O 91: 2.05 -2.48 -1.13; In 43: 3.37 -1.22 0.06; O 72: 2.20 -2.44 1.68; In 9: -1.32 0.72 3.42; Ga 65: 0.87 -2.18 2.97; Ga 56: -3.74 0.88 0.92; O 95: -2.93 -2.70 0.21", "O": "atom 129", "is": "a hydroxyl's O", "neighbours_(and_how_many_O_each_metal_has)": "Ga at 1.94 Å (4 O), In at 2.29 Å (5 O), In at 2.35 Å (6 O); H at 0.978 Å", "from_the_defect_Å": 0.98, "in_the_perfect_film": "Ga at 1.81 Å (4 O), In at 2.09 Å (5 O), In at 2.13 Å (6 O)", "moved_from_there_Å": 0.34, "initial-state_shift_in_r²SCAN_eV": 1.95, "of_which_the_change_from_the_perfect_film_eV": 2.19, "absorption_in_the_perfect_film": {"cross-section_in_Mb_at_every_0.5_eV_from_528_eV": {"r²SCAN, whole hole": "0.00 0.00 0.00 0.00 0.00 0.01 0.05 0.10 0.19 0.37 0.66 0.87 0.88 0.79 0.79 0.74 0.69 0.72 0.83 1.02 1.08 0.95 0.75 0.58 0.55 0.58 0.55 0.44 0.36 0.34 0.32 0.28 0.25 0.26 0.26 0.25 0.25 0.27 0.29 0.32 0.33", "r²SCAN, half a hole": "0.00 0.00 0.00 0.00 0.01 0.04 0.07 0.12 0.21 0.37 0.57 0.70 0.74 0.80 0.87 0.80 0.69 0.68 0.87 1.15 1.25 1.18 0.99 0.87 0.86 0.86 0.74 0.58 0.51 0.48 0.41 0.34 0.32 0.31 0.30 0.29 0.29 0.31 0.33 0.36 0.37", "LAK, whole hole": "0.00 0.00 0.00 0.00 0.00 0.01 0.05 0.10 0.19 0.39 0.67 0.86 0.87 0.79 0.79 0.77 0.73 0.75 0.83 0.96 1.00 0.87 0.68 0.53 0.50 0.53 0.51 0.43 0.35 0.33 0.33 0.30 0.26 0.26 0.26 0.25 0.25 0.27 0.31 0.33 0.32"}, "peaks_in_eV_(and_Mb)": {"r²SCAN, whole hole": "533.7 (0.90), 537.8 (1.08), 540.6 (0.58)", "r²SCAN, half a hole": "535.0 (0.87), 538.0 (1.25)", "LAK, whole hole": "533.8 (0.89), 537.8 (1.01), 540.6 (0.53)"}, "edge_eV": {"r²SCAN, whole hole": 532.22, "r²SCAN, half a hole": 532.15, "LAK, whole hole": 532.2}, "mean_energy_eV": {"r²SCAN, whole hole": 538.38, "r²SCAN, half a hole": 538.76, "LAK, whole hole": 538.36}}, "absorption_with_the_defect": {"cross-section_in_Mb_at_every_0.5_eV_from_528_eV": {"r²SCAN, whole hole": "0.00 0.00 0.00 0.00 0.00 0.00 0.00 0.00 0.00 0.00 0.02 0.06 0.16 0.33 0.71 1.29 1.77 1.86 1.47 1.13 0.98 0.83 0.70 0.64 0.76 0.86 0.73 0.58 0.45 0.38 0.40 0.44 0.38 0.30 0.27 0.30 0.33 0.33 0.34 0.34 0.34", "r²SCAN, half a hole": "0.00 0.00 0.00 0.00 0.00 0.00 0.00 0.00 0.00 0.01 0.02 0.06 0.12 0.22 0.45 0.74 0.93 1.03 1.13 1.28 1.48 1.41 1.09 1.01 1.19 1.16 0.99 0.82 0.64 0.57 0.63 0.60 0.45 0.37 0.37 0.37 0.36 0.38 0.40 0.40 0.40", "LAK, whole hole": "0.00 0.00 0.00 0.00 0.00 0.00 0.00 0.00 0.00 0.00 0.03 0.09 0.19 0.37 0.74 1.35 1.85 1.82 1.34 1.01 0.92 0.80 0.68 0.61 0.68 0.82 0.74 0.58 0.44 0.37 0.37 0.42 0.40 0.31 0.27 0.30 0.35 0.35 0.33 0.33 0.32"}, "peaks_in_eV_(and_Mb)": {"r²SCAN, whole hole": "536.3 (1.89), 540.4 (0.86), 543.5 (0.44)", "r²SCAN, half a hole": "538.2 (1.50), 540.2 (1.21), 543.1 (0.64)", "LAK, whole hole": "536.2 (1.91), 540.6 (0.82), 543.6 (0.43)"}, "edge_eV": {"r²SCAN, whole hole": 534.31, "r²SCAN, half a hole": 534.58, "LAK, whole hole": 534.2}, "mean_energy_eV": {"r²SCAN, whole hole": 539.24, "r²SCAN, half a hole": 540.01, "LAK, whole hole": 539.2}}, "change_from_the_perfect_film_eV": {"edge": {"r²SCAN, whole hole": 2.09, "r²SCAN, half a hole": 2.43, "LAK, whole hole": 2.0}, "mean energy": {"r²SCAN, whole hole": 0.86, "r²SCAN, half a hole": 1.26, "LAK, whole hole": 0.84}}, "run_times": ["r²SCAN ground state, with core levels and field gradients, in VASP, 2 runs (180 to 181 atoms): 562 to 739 s each on 16 vCPUs (AMD EPYC, Intel Xeon).", "r²SCAN single point with a core hole, and its absorption at that density, in VASP, 2 runs (180 to 181 atoms): 2,388 to 2,450 s each on 16 vCPUs (AMD EPYC, Intel Xeon).", "r²SCAN single point with half a core hole, and its absorption at that density, in VASP, 2 runs (180 to 181 atoms): 2,611 to 2,916 s each on 16 vCPUs (AMD EPYC).", "LAK single point with a core hole, and its absorption at that density, in VASP, 2 runs (180 to 181 atoms): 3,410 to 4,068 s each on 16 vCPUs (AMD EPYC).", "LAK ground state, with core levels and field gradients, in VASP, 2 runs (180 to 181 atoms): 850 to 1,092 s each on 16 vCPUs (AMD EPYC, Intel Xeon)."]}